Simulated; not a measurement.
{"formula": "Zn2NiTeO6", "space_group": "C2/c", "property": "relaxed structure and formation energy", "method": {"name": "r²SCAN+U (U = 2.4 eV on Ni)", "program": "dft", "known_error": "On oxides and halides with a U in our tests, it missed measured formation enthalpies by 0.03 eV per atom and volumes by 1% on average. Its competing phases and elements may have used any of our builds. Put on one zero, their energies agreed within 0.13 meV per atom in nine of ten, but about one magnetic run in fifty ended in another state."}, "notes": ["A learned potential took the relaxation's first steps, and DFT finished it. No distortion of lower symmetry was looked for, except any that an order of spins or orbitals brings, so the crystal may be unstable against one.", "The values with spin–orbit coupling rest on a further run, with no atom moved and the spins started along c. All the others leave it out.", "The hull is built from a list of measured and predicted phases of these elements, in the same method. Most of those were relaxed by a learned potential and then loosely by DFT, which in a few left the potential's cell as it was.", "The energies of the metals with a U, and of O₂, F₂ and Cl₂, each have a shift that is fitted to measured formation enthalpies.", "A label such as O1 counts that element's sites, in the structure's order.", "The formation energy is relative to hcp Zn, Ni's fitted energy, trigonal Te and O₂'s fitted energy.", "Our list of phases has no other structure of this formula, so none was compared.", "In our tests on oxides of divalent Mn or Ni, the gap in r²SCAN with a U was mostly too narrow, by up to 1.8 eV.", "r²SCAN+U can choose the wrong magnetic order, or give one to a crystal that really has none."], "caution": "Some of these results are doubtful; see the notes after them.", "values": {"formation_energy_eV_per_atom": -1.416, "energy_above_hull_meV_per_atom": 46, "band_gap_eV": 1.17, "gap_is_direct": false, "least_direct_gap_eV": 1.25, "density_g_per_cm3": 6.32, "volume_Å3_per_atom": 10.85, "magnetic_order": "ferromagnetic", "kind_of_order_is_decided_in_this_method": false, "net_moment_μB_per_formula_unit": 2.0, "formation_energy_with_spin_orbit_eV_per_atom": -1.408, "band_gap_with_spin_orbit_eV": 1.17, "dimensions_of_bonding": 3, "is_polar": false, "nearest_neighbours_Å": {"Te–O": 1.9, "Zn–O": 1.94, "Ni–O": 2.05}, "neighbours": {"Zn": "5 O (4 at 1.94 to 2.07 and 1 at 2.38 Å) [ZnO₅ square pyramid]", "Ni": "6 O (4 at 2.05 and 2 at 2.07 Å) [NiO₆ octahedron, angles 79 to 101°]", "Te": "6 O (2 at 1.90, 2 at 1.95 and 2 at 1.99 Å) [TeO₆ octahedron, angles 84 to 93°]", "O1": "1 Te at 1.95 Å, 2 Ni at 2.05 Å and 1 Zn at 2.38 Å", "O2": "1 Te at 1.90 Å and 2 Zn at 1.94 and 1.98 Å", "O3": "1 Te at 1.99 Å, 2 Zn at 2.03 and 2.07 Å and 1 Ni at 2.07 Å"}, "shortest_distances_of_other_pairs_Å": {"Zn–Ni": 2.95, "Zn–Zn": 3.06, "Ni–Ni": 3.07}, "lowest_mixture_of_other_formulas": [{"formula": "Zn3TeO6", "space_group": "C2/c", "share_of_atoms": 0.667, "formation_energy_eV_per_atom": -1.561, "structure_is_by_analogy": true}, {"formula": "Ni3TeO6", "space_group": "R3", "share_of_atoms": 0.333, "formation_energy_eV_per_atom": -1.263, "structure_is_from": "the Materials Project"}], "energy_above_that_mixture_meV_per_atom": 46}, "structure": {"cell": {"a": 10.149, "b": 8.578, "c": 5.352, "beta": 111.36}, "sites": [["Zn", "8f", 0.2048, 0.091, 0.3667], ["Ni", "4e", 0, 0.4126, 0.25], ["Te", "4e", 0, 0.7572, 0.25], ["O", "8f", 0.1066, 0.4073, 0.9898], ["O", "8f", 0.1155, 0.087, 0.9783], ["O", "8f", 0.1243, 0.2591, 0.5375]], "relaxed_in": "r²SCAN+U (U = 2.4 eV on Ni)", "before_relaxation": {"source": "a calculated one from the Alexandria database", "space_group": "C2/c", "cell": {"a": 10.291, "b": 8.698, "c": 5.423, "beta": 110.5}, "sites": [["Zn", "8f", 0.2019, 0.094, 0.3585], ["Ni", "4e", 0, 0.4139, 0.25], ["Te", "4e", 0, 0.7562, 0.25], ["O", "8f", 0.1054, 0.4067, 0.9871], ["O", "8f", 0.1151, 0.0864, 0.9729], ["O", "8f", 0.1241, 0.2616, 0.5333]]}}, "notes_on_the_results": {"notes": ["Another state ties with parallel spins, which are shown by convention.", "In a separate calculation of its elastic constants at 0 K, a strain lowered the structure's energy, so it came out mechanically unstable. These values are for it undistorted.", "Through its 5 O, Zn shares edges with 1 Zn and 1 Ni, and corners with 2 Zn (Zn–O–Zn 105°), 2 Ni and 5 Te. Through its 6 O, Ni shares edges with 2 Zn, 2 Ni and 3 Te, and corners with 4 Zn. Through its 6 O, Te shares edges with 3 Ni, and corners with 10 Zn.", "The relaxed crystal is itself among the listed phases, one from Alexandria.", "The magnetic order is undecided, since the lowest states are too close to rank with confidence.", "The gap depends on the order: in r²SCAN+U and on the same k-points, another state, with opposed spins and no net moment, has a gap that is 0.07 eV wider.", "Occupations of the d shells' natural orbitals, out of 1 for each spin, with U = 2.4 eV on Ni: Ni, majority 1.00 × 4, 0.99 and minority 0.99 × 3, 0.16 × 2.", "The band gap is indirect, from a point near k = (0.73, 0, 0.06) to Γ. Both edges of the gap belong to the majority spin. The least direct gap within one spin lies at Γ. Here k is in the reciprocal axes of the conventional cell."]}, "run_times": {"relaxation_and_ground_state": ["The learned potential PET-OMat, first guess at the structure, which DFT may not use (20 atoms): 9 s on 4 vCPUs (AMD EPYC).", "r²SCAN+U single point, 6 runs (20 atoms): from 17 s (45 k-points, light settings) to 29 s (45 k-points, spin-polarised, light settings) on 4 vCPUs (AMD EPYC), summing to 2.4 min.", "r²SCAN+U single point, 15 runs (spin-polarised): from 6 s (20 atoms, 80 k-points, light settings) to 44 s (40 atoms, 112 k-points) on 16 vCPUs (AMD EPYC), summing to 4.5 min.", "r²SCAN+U relaxation (20 atoms, 45 k-points, spin-polarised, 7 steps): 15 s on 16 vCPUs (AMD EPYC).", "r²SCAN+U single point with band energies, 5 runs (20 atoms, spin-polarised): from 13 s (30 k-points, bands at 16 k-points) to 27 s (224 k-points, bands at 17 k-points) on 16 vCPUs (AMD EPYC), summing to 1.9 min.", "r²SCAN+U+SOC single point with band energies (20 atoms, 30 k-points, bands at 16 k-points): 82 s on 16 vCPUs (AMD EPYC).", "Together these used 2.3 vCPU-hours."]}}